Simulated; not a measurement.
{"material": "amorphous La₂O₃", "defect": "interstitial Ti", "method": "These results are calculated by density functional theory, in the hybrid HSE06 unless a key names another functional. The film is modelled by 6 periodic cells, with no surface, which were chosen from 9 for a low energy and a wide gap. First the learned potential PET-MAD-S 1.6 quenched them from the melt at about 400 K/ps, with springs to keep hot anions from pairing. r²SCAN then aged each by keeping whichever of over 100 local disturbances lowered it, and r²SCAN+rVV10 relaxed it to zero stress. Plain r²SCAN then relaxed its atoms once more. Each site is a random hollow of a cell. The film only relaxes about the defect, and isn't melted or annealed with it, so an impurity that was there during growth may be bonded otherwise. The search can move the defect by a bond or more, and to another place at each charge. Our plane-wave PAW DFT code relaxed each charge at fixed volume and spin, first in r²SCAN (500 eV) from distorted starts and from the neighbouring charges' structures, and then in HSE06 (450 eV) from the best of those, at Γ. Spin–orbit coupling and zero-point motion are left out. Charged cells have Kumagai and Oba's correction, and vertical levels that of Gake et al., both in our own code, with the film's dielectric constants from perturbation theory in r²SCAN, at Γ in one to three of its cells.", "known_error": "In our tests, mostly on vacancies, H and main-group guests in oxides and nitrides, a site's thermodynamic level in HSE06 moved by 0.05 eV in VASP at the same structures (root mean square), by 0.2 in a cell four times as large, and by 0.2 with 60% more starts, which moved a mean of six sites by 0.1. Most hardly moved, and a few by 1 eV or more. Those starts moved HSE06's vertical levels by 0.4 eV, and formation energies in both HSE06 and r²SCAN by 0.2, apart from two sites in Si₃N₄. Where we compared them, HSE06's gaps of such cells lay from about 1.5 eV under measured ones (SiO₂ and AlN) to about 1 over (Nb₂O₅), so whether a level near an edge is in a real film's gap isn't settled.", "check_against_measurements": "In HSE06, eleven vertical levels in amorphous oxides were 0.9 eV from measured absorption, photoemission and detrapping energies (root mean square), which misses our bar of 0.6, though an absorption also has the attraction that these leave out. The error in a change was 1.2 eV, against 2.1 for predicting none. HSE06's thermodynamic levels in two silicate glasses failed against redox potentials in melts: under 80% of pairs were in order, and changes were worse than predicting none. A melt compensates each charge and these cells don't, and the errors follow the defect's charge, by about 1 eV for each unit.", "definitions": "A level is the Fermi level at which two relaxed charges are equal in energy, whatever barrier lies between them. A vertical level keeps the atoms of its first charge, and has no attraction between electron and hole. Each method's edges are its own highest filled and lowest empty levels of the same cell with nothing added. They can be tail states, and they and the film's own traps can lie on the miscoordinated atoms that a fast quench leaves. U is the level at which a charge gains an electron less that at which it loses one. It is given only at sites where every carrier is on or beside the defect, and the spin on the Ti changes in both steps with no bond between anions made or broken, so its mean needn't be the difference of the mean levels. A carrier counts as spread if under about half of it lies in a sphere of 15 atoms' volume. So small a cell can't hold a shallow, hydrogen-like state. A state with no unpaired electron is spin-restricted. Each method has its own state of each charge, which is the lowest that it found, except that one with a spread carrier has to be 0.7 eV lower to count, and one with a carrier trapped elsewhere 0.5 eV. Charges that weren't tried can be lower, as the film itself can trap further carriers. A bond is any contact within 0.45 Å of the covalent radii's sum that no third atom bridges at over 80°. Formation energies have the Fermi level at the method's own valence edge, and exchange atoms with ω-Ti. They leave out what the glass itself gained, where undoing the defect shows a gain. If the Ti held all the change, its formal valence would be the charge. An atom's spin or share is that in its Voronoi cell.", "charges_tried": ["+4", "+3", "+2", "+1", "0"], "site": "6 of 6", "place_angstrom": [5.24, 8.4, 10.45], "the_host_cells_atoms_by_number_of_bonds_in_r2scan": {"La": {"5": 3, "6": 23, "7": 14, "8": 2}, "O": {"3": 3, "4": 44, "5": 16}}, "structure_before_relaxing_made_from_the_r2scan_host": {"lattice_angstrom": [[11.763, 0.133, 0.508], [0.148, 12.619, -0.641], [0.507, -0.644, 12.442]], "positions_angstrom": {"La1": [4.9, 6.65, 0.11], "La2": [3.25, 6.05, 3.95], "La3": [11.26, 0.66, 9.32], "La4": [10.27, 8.8, 2.62], "La5": [2.39, 3.33, 6.77], "La6": [8.41, 4.09, 10.87], "La7": [2.24, -0.14, 11.68], "La8": [8.56, 5.63, 2.0], "La9": [11.44, 1.19, 5.77], "La10": [11.15, 10.33, 11.17], "La11": [7.39, 9.09, 0.15], "La12": [10.57, 4.49, 8.13], "La13": [5.77, 4.69, 7.75], "La14": [5.37, 11.52, 13.13], "La15": [9.02, 0.75, 11.76], "La16": [5.88, 3.0, 1.33], "La17": [10.83, 2.67, 1.48], "La18": [8.22, 11.24, 5.18], "La19": [4.63, 0.29, 8.05], "La20": [3.09, 0.0, 4.68], "La21": [10.42, 10.08, 7.62], "La22": [5.29, 2.91, 4.64], "La23": [7.67, 7.21, 9.2], "La24": [2.41, 2.78, 2.23], "La25": [2.46, 9.59, 0.31], "La26": [1.73, 9.49, 4.25], "La27": [8.2, 12.56, 1.99], "La28": [4.46, 2.84, 10.71], "La29": [0.79, 7.15, 7.1], "La30": [11.17, 6.83, 11.3], "La31": [8.42, 7.64, 5.76], "La32": [1.03, 3.37, 10.28], "La33": [7.15, 10.84, 9.11], "La34": [8.69, 2.94, 4.54], "La35": [11.38, 5.59, 4.7], "La36": [5.13, 8.79, 6.54], "La37": [3.19, 6.36, 9.71], "La38": [1.31, 6.09, 0.81], "La39": [11.7, 11.97, 2.15], "La40": [7.97, 1.79, 7.76], "La41": [2.54, 10.24, 7.99], "La42": [5.28, 9.07, 2.79], "O43": [1.47, 4.91, 2.9], "O44": [10.33, 1.34, 3.71], "O45": [7.55, 0.8, 4.77], "O46": [3.27, 7.17, 1.8], "O47": [4.41, 1.22, 3.04], "O48": [1.11, 7.24, 4.57], "O49": [9.79, 9.48, 5.41], "O50": [9.73, 9.42, 0.28], "O51": [0.74, 4.85, 6.16], "O52": [6.69, 0.79, 0.65], "O53": [1.86, 7.25, 11.5], "O54": [3.02, 7.94, 7.86], "O55": [6.02, 2.31, 9.01], "O56": [9.95, 2.95, 6.5], "O57": [3.56, 10.74, 2.41], "O58": [0.97, 1.09, 1.41], "O59": [6.95, 3.37, 6.25], "O60": [11.13, 8.57, 9.47], "O61": [6.77, 7.31, 1.73], "O62": [8.06, 9.31, 7.71], "O63": [3.36, 11.28, 6.01], "O64": [6.32, 3.8, 12.03], "O65": [1.75, 2.03, 4.67], "O66": [10.68, 6.77, 1.2], "O67": [4.11, 1.57, 6.24], "O68": [8.5, 3.43, 0.53], "O69": [10.13, 4.22, 3.13], "O70": [8.18, 4.81, 8.68], "O71": [12.67, 11.51, 9.62], "O72": [6.72, 9.39, 4.86], "O73": [3.74, 2.07, 0.28], "O74": [3.93, 10.87, 11.56], "O75": [0.88, 9.51, 6.49], "O76": [3.46, 4.86, 11.63], "O77": [0.66, 9.4, 2.09], "O78": [10.22, 12.44, 6.68], "O79": [3.91, 8.33, 4.59], "O80": [7.13, 3.88, 3.13], "O81": [4.99, 10.53, 8.24], "O82": [4.28, 4.15, 2.76], "O83": [9.38, 6.87, 3.82], "O84": [7.45, 9.13, 10.51], "O85": [1.0, 11.84, 3.81], "O86": [10.2, 6.61, 6.96], "O87": [9.74, 0.25, 0.97], "O88": [6.65, 10.83, 1.75], "O89": [8.63, 6.46, 11.32], "O90": [9.62, 11.54, 9.63], "O91": [4.85, 8.98, 0.29], "O92": [0.86, 3.81, 0.19], "O93": [3.5, 4.12, 8.79], "O94": [6.42, 6.92, 7.04], "O95": [0.72, 11.12, -0.45], "O96": [9.54, 11.03, 2.99], "O97": [9.22, 2.01, 9.71], "O98": [11.63, 1.48, 11.48], "O99": [3.16, 1.04, 9.76], "O100": [0.98, 5.73, 9.03], "O101": [10.74, 4.51, 10.67], "O102": [6.94, -0.33, 7.74], "O103": [5.66, 6.17, 9.94], "O104": [4.16, 4.63, 5.79], "O105": [12.28, 2.61, 8.56], "Ti106": [5.24, 8.4, 10.45]}}, "gap_in_hse06_ev": 4.62, "gap_in_r2scan_ev": 3.64, "levels": [{"charges": "+4/+3", "above_valence_edge_in_hse06_ev": 3.54, "below_conduction_edge_in_hse06_ev": 1.08, "above_valence_edge_in_r2scan_ev": 2.67}, {"charges": "+3/+2", "above_valence_edge_in_hse06_ev": 3.46, "below_conduction_edge_in_hse06_ev": 1.17, "above_valence_edge_in_r2scan_ev": 2.94}, {"charges": "+2/+1", "above_valence_edge_in_hse06_ev": 4.02, "below_conduction_edge_in_hse06_ev": 0.6, "above_valence_edge_in_r2scan_ev": 3.35}, {"charges": "+1/0", "above_valence_edge_in_hse06_ev": 4.03, "below_conduction_edge_in_hse06_ev": 0.59, "above_valence_edge_in_r2scan_ev": 3.09, "notes_on_hse06": ["Here the spin changes on the atoms beside the Ti, and hardly on the Ti itself."]}, {"charges": "+4/+2", "above_valence_edge_in_hse06_ev": 3.5, "below_conduction_edge_in_hse06_ev": 1.12, "above_valence_edge_in_r2scan_ev": 2.8}], "vertical_levels": [{"from_charge": "+3", "to_charge": "+4", "above_valence_edge_in_hse06_ev": 1.51, "below_conduction_edge_in_hse06_ev": 3.12}, {"from_charge": "+2", "to_charge": "+3", "above_valence_edge_in_hse06_ev": 2.43, "below_conduction_edge_in_hse06_ev": 2.2}, {"from_charge": "+1", "to_charge": "+2", "above_valence_edge_in_hse06_ev": 2.88, "below_conduction_edge_in_hse06_ev": 1.74}], "u_by_charge_in_hse06_ev": {"+3": -0.09, "+2": 0.56}, "states_in_hse06": [{"charge": "+4", "unpaired_electrons": 0, "lowest_of_the_charges_tried_at_fermi_levels": "below 3.50 eV", "formation_energy_in_r2scan_ev": -12.75, "correction_included_in_hse06_ev": 1.41, "bonds_of_the_added_Ti": "O at 1.80, O at 1.89, O at 1.91, O at 1.99, O at 2.00 Å", "other_minima": [{"uncorrected_energy_over_this_in_hse06_ev": 0.34, "unpaired_electrons": 0}], "unpaired_electrons_tried_in_either_method": [0], "starts": {"HSE06": 2, "r²SCAN": 10}, "largest_force_ev_per_angstrom": 0.026, "relaxed_positions_of_atoms_that_moved_over_0.15_angstrom": {"La1": [4.7, 6.36, 0.57], "La11": [7.4, 8.94, 0.08], "La13": [5.83, 4.64, 7.6], "La19": [4.62, 0.43, 8.0], "La22": [5.23, 3.02, 4.55], "La23": [7.99, 7.19, 8.92], "La25": [2.35, 9.45, 0.37], "La27": [8.18, 12.33, 1.86], "La31": [8.49, 7.74, 5.65], "La33": [7.4, 11.01, 8.96], "La34": [8.65, 2.76, 4.49], "La36": [5.14, 8.47, 6.81], "La38": [1.15, 6.04, 0.81], "La42": [5.38, 9.23, 3.09], "O44": [10.47, 1.32, 3.77], "O45": [7.58, 0.62, 4.57], "O46": [3.07, 7.37, 1.84], "O53": [1.64, 7.19, 11.58], "O59": [6.89, 3.23, 6.17], "O61": [6.54, 7.52, 1.72], "O63": [3.46, 11.44, 6.12], "O66": [10.55, 6.7, 1.13], "O70": [8.01, 4.79, 8.72], "O73": [3.72, 1.88, 0.2], "O74": [4.21, 10.39, 11.31], "O81": [5.07, 10.15, 8.68], "O82": [4.28, 4.44, 2.37], "O84": [6.98, 9.31, 10.6], "O86": [9.98, 6.69, 7.29], "O88": [6.51, 10.71, 1.47], "O89": [8.59, 6.52, 11.11], "O91": [4.23, 8.4, -0.79], "O93": [3.71, 4.25, 8.77], "O94": [6.65, 6.77, 6.82], "O103": [5.45, 7.51, 9.15], "Ti106": [5.23, 9.0, 10.29]}}, {"charge": "+3", "unpaired_electrons": 1, "carriers": "on or beside the defect", "formation_energy_in_r2scan_ev": -10.08, "correction_included_in_hse06_ev": 1.05, "bonds_of_the_added_Ti": "O at 1.86, O at 1.86, O at 1.93, O at 1.94 Å", "atoms_with_most_spin": [{"atom": "Ti106", "spin": 0.77}], "other_minima": [{"uncorrected_energy_over_this_in_hse06_ev": 0.08, "unpaired_electrons": 1, "carriers": "some trapped elsewhere in the film"}], "unpaired_electrons_tried_in_either_method": [1], "starts": {"HSE06": 2, "r²SCAN": 12}, "largest_force_ev_per_angstrom": 0.018, "relaxed_positions_of_atoms_that_moved_over_0.15_angstrom": {"La11": [7.5, 9.13, 0.0], "La14": [5.27, 11.73, 13.17], "La21": [10.58, 10.0, 7.56], "La23": [7.64, 7.1, 9.09], "La25": [2.25, 9.49, 0.39], "La33": [7.51, 10.93, 8.93], "La42": [5.38, 9.2, 2.9], "O44": [10.42, 1.33, 3.84], "O46": [3.31, 7.35, 1.68], "O52": [6.66, 0.89, 0.77], "O53": [1.64, 7.19, 11.56], "O56": [9.87, 2.83, 6.56], "O60": [11.27, 8.61, 9.49], "O61": [6.6, 7.64, 1.53], "O62": [8.24, 9.24, 7.75], "O63": [3.56, 11.25, 6.16], "O74": [4.0, 10.74, 11.4], "O78": [10.18, 12.31, 6.75], "O81": [5.04, 10.33, 8.69], "O84": [6.93, 9.15, 10.42], "O88": [6.51, 10.79, 1.44], "O90": [9.65, 11.49, 9.77], "O91": [4.0, 8.67, -1.03], "O97": [9.1, 1.92, 9.81], "O103": [5.71, 6.0, 9.77], "Ti106": [5.03, 9.52, 10.44]}}, {"charge": "+2", "unpaired_electrons": 0, "carriers": "on or beside the defect", "lowest_of_the_charges_tried_at_fermi_levels": "above 3.50 eV and below 4.02 eV", "formation_energy_in_r2scan_ev": -7.14, "correction_included_in_hse06_ev": 0.55, "bonds_of_the_added_Ti": "O at 1.86, O at 1.95, O at 1.96, O at 2.00, La at 3.85 Å", "other_minima": [{"uncorrected_energy_over_this_in_hse06_ev": 0.16, "unpaired_electrons": 2, "carriers": "some trapped elsewhere in the film"}, {"uncorrected_energy_over_this_in_hse06_ev": 0.31, "unpaired_electrons": 0}, {"uncorrected_energy_over_this_in_hse06_ev": 0.35, "unpaired_electrons": 2}], "unpaired_electrons_tried_in_either_method": [0, 2], "starts": {"HSE06": 5, "r²SCAN": 21}, "largest_force_ev_per_angstrom": 0.041, "relaxed_positions_of_atoms_that_moved_over_0.15_angstrom": {"La1": [4.9, 6.72, -0.02], "La11": [7.39, 9.16, -0.05], "La14": [5.32, 11.68, 13.17], "La21": [10.58, 10.01, 7.55], "La23": [7.67, 7.12, 9.05], "La25": [2.32, 9.54, 0.38], "La33": [7.51, 10.92, 8.94], "O44": [10.42, 1.37, 3.85], "O46": [3.33, 7.29, 1.69], "O52": [6.68, 0.93, 0.87], "O56": [9.86, 2.83, 6.57], "O60": [11.28, 8.62, 9.49], "O61": [6.7, 7.55, 1.54], "O62": [8.25, 9.26, 7.67], "O63": [3.57, 11.2, 6.21], "O74": [3.91, 10.77, 11.37], "O78": [10.18, 12.32, 6.76], "O81": [5.04, 10.35, 8.73], "O84": [7.01, 9.03, 10.25], "O88": [6.58, 10.83, 1.56], "O89": [8.62, 6.54, 11.16], "O90": [9.66, 11.5, 9.79], "O91": [4.7, 9.16, -0.28], "O97": [9.09, 1.91, 9.81], "Ti106": [5.12, 9.62, 10.55]}}, {"charge": "+1", "unpaired_electrons": 1, "carriers": "on or beside the defect", "lowest_of_the_charges_tried_at_fermi_levels": "above 4.02 eV and below 4.03 eV", "formation_energy_in_r2scan_ev": -3.8, "correction_included_in_hse06_ev": 0.22, "bonds_of_the_added_Ti": "O at 1.88, O at 2.02, O at 2.05, O at 2.12, La at 3.90 Å", "atoms_with_most_spin": [{"atom": "Ti106", "spin": 1.31}, {"atom": "La15", "spin": -0.14, "from_the_added_atom_angstrom": 5.3, "bonds": "O at 2.30, O at 2.34, O at 2.40, O at 2.42, O at 2.46, O at 3.13 Å"}, {"atom": "La33", "spin": -0.14, "from_the_added_atom_angstrom": 3.1, "bonds": "O at 2.26, O at 2.35, O at 2.36, O at 2.46, O at 2.47 Å"}], "other_minima": [{"uncorrected_energy_over_this_in_hse06_ev": -0.16, "unpaired_electrons": 1, "carriers": "some trapped elsewhere in the film"}, {"uncorrected_energy_over_this_in_hse06_ev": 0.03, "unpaired_electrons": 3, "carriers": "some trapped elsewhere in the film"}], "unpaired_electrons_tried_in_either_method": [1, 3], "starts": {"HSE06": 3, "r²SCAN": 20}, "largest_force_ev_per_angstrom": 0.021, "relaxed_positions_of_atoms_that_moved_over_0.15_angstrom": {"La3": [11.15, 0.66, 9.45], "La11": [7.37, 9.17, -0.04], "La14": [5.36, 11.73, 13.18], "La15": [8.78, 0.66, 11.89], "La16": [5.88, 3.21, 1.42], "La23": [7.69, 7.09, 9.07], "La33": [7.42, 10.86, 8.92], "O47": [4.26, 1.23, 3.17], "O52": [6.68, 1.05, 1.15], "O61": [6.72, 7.54, 1.57], "O62": [8.3, 9.17, 7.71], "O63": [3.51, 11.24, 6.18], "O74": [3.95, 10.81, 11.42], "O80": [7.15, 4.04, 3.2], "O81": [5.03, 10.34, 8.57], "O84": [7.02, 8.97, 10.26], "O88": [6.59, 10.84, 1.6], "O91": [4.7, 9.06, -0.24], "O97": [9.07, 1.89, 9.86], "O98": [11.78, 1.46, 11.5], "O103": [5.63, 6.1, 9.8], "Ti106": [5.15, 9.64, 10.56]}}, {"charge": "0", "unpaired_electrons": 2, "carriers": "on or beside the defect", "lowest_of_the_charges_tried_at_fermi_levels": "above 4.03 eV", "formation_energy_in_r2scan_ev": -0.71, "bonds_of_the_added_Ti": "O at 1.89, O at 2.00, O at 2.05, O at 2.14, La at 3.87 Å", "atoms_with_most_spin": [{"atom": "Ti106", "spin": 1.21}, {"atom": "La15", "spin": 0.15, "from_the_added_atom_angstrom": 5.3, "bonds": "O at 2.34, O at 2.36, O at 2.42, O at 2.46, O at 2.47 Å"}, {"atom": "La33", "spin": 0.14, "from_the_added_atom_angstrom": 3.0, "bonds": "O at 2.30, O at 2.36, O at 2.39, O at 2.45, O at 2.50 Å"}], "other_minima": [{"uncorrected_energy_over_this_in_hse06_ev": -0.15, "unpaired_electrons": 2, "carriers": "some trapped elsewhere in the film"}, {"uncorrected_energy_over_this_in_hse06_ev": 0.01, "unpaired_electrons": 4, "carriers": "some trapped elsewhere in the film"}, {"uncorrected_energy_over_this_in_hse06_ev": 0.08, "unpaired_electrons": 0, "carriers": "some trapped elsewhere in the film"}, {"uncorrected_energy_over_this_in_hse06_ev": 0.16, "unpaired_electrons": 4, "carriers": "some away from the defect"}], "unpaired_electrons_tried_in_either_method": [0, 2, 4], "starts": {"HSE06": 7, "r²SCAN": 24}, "largest_force_ev_per_angstrom": 0.016, "relaxed_positions_of_atoms_that_moved_over_0.15_angstrom": {"La3": [11.16, 0.68, 9.47], "La11": [7.34, 9.2, -0.07], "La14": [5.38, 11.73, 13.18], "La15": [8.68, 0.66, 11.86], "La16": [5.86, 3.23, 1.42], "La23": [7.69, 7.07, 9.05], "La33": [7.37, 10.85, 8.96], "O47": [4.23, 1.22, 3.18], "O52": [6.68, 1.09, 1.23], "O54": [3.04, 7.84, 7.75], "O55": [5.9, 2.45, 8.86], "O60": [11.27, 8.63, 9.5], "O61": [6.72, 7.54, 1.55], "O62": [8.34, 9.16, 7.73], "O63": [3.51, 11.21, 6.19], "O80": [7.14, 4.06, 3.2], "O81": [5.0, 10.36, 8.57], "O84": [6.95, 8.9, 10.22], "O89": [8.66, 6.54, 11.17], "O91": [4.71, 9.09, -0.19], "O97": [9.12, 1.94, 9.86], "O98": [11.87, 1.47, 11.5], "O103": [5.62, 6.06, 9.8], "Ti106": [5.12, 9.62, 10.58]}}]}